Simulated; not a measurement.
{"formula": "K2P2O5F2", "space_group": "C2/c", "property": "dielectric response", "method": {"name": "r²SCAN perturbation theory, at 0 K", "program": "dft", "known_error": "In our tests against measurements, in r²SCAN, electronic permittivities of main-group and closed-shell compounds were typically 4% too high (65 crystals), and static ones under 20 were 4% off (85, mostly measured at room temperature)."}, "notes": ["The indices and the reflectance, at normal incidence, hold well below the gap and above the vibrations, and the polarisability is by Clausius and Mossotti's relation. A single permittivity is a mean over directions, and the single index and the reflectance follow from the mean electronic permittivity. The principal indices are listed lowest first, and the birefringence is their spread.", "Tensors have x along a and y in the plane of a and b, and a Born tensor is that of the atom at its site's listed position, with a row for each direction of the field. An element's sites are numbered in the structure's order.", "The listed frequencies are harmonic, at Γ and transverse, with each degenerate set given once. Stability away from Γ wasn't calculated.", "The remaining notes are on the crystal's structure and ground state.", "The gap in r²SCAN is typically 20 to 30% too narrow, by our tests."], "structure": {"cell": {"a": 12.594, "b": 7.552, "c": 7.229, "beta": 91.77}, "sites": [["K", "8f", 0.1406, 0.1357, 0.3666], ["P", "8f", 0.098, 0.3026, 0.8596], ["O", "4e", 0, 0.604, 0.25], ["O", "8f", 0.0609, 0.2005, 0.0205], ["O", "8f", 0.1707, 0.2164, 0.7291], ["F", "8f", 0.1527, 0.4782, 0.9315]], "relaxed_in": "r²SCAN", "starting_structure": "a measured one from the Crystallography Open Database"}, "values": {"static_permittivity": 4.46, "electronic_permittivity": 2.1, "ionic_permittivity": 2.36, "refractive_index": 1.45, "principal_refractive_indices": [1.43, 1.453, 1.464], "birefringence": 0.035, "reflectance_below_the_gap": 0.034, "electronic_polarisability_Å3_per_formula_unit": 11.0, "static_permittivity_tensor": [[4.62, 0, 0.2], [0, 4.62, 0], [0.2, 0, 4.14]], "electronic_permittivity_tensor": [[2.12, 0, -0.02], [0, 2.04, 0], [-0.02, 0, 2.13]], "born_charges_e": [{"site": "K", "mean": 1.2, "tensor": [[1.17, 0.02, -0.08], [-0.02, 1.18, 0], [-0.05, -0.01, 1.24]]}, {"site": "P", "mean": 3.07, "tensor": [[3.25, -0.35, 0.13], [0.02, 2.82, 0], [0.1, -0.24, 3.13]]}, {"site": "O1", "mean": -1.54, "tensor": [[-2.2, 0, -0.88], [0, -0.97, 0], [-0.87, 0, -1.45]]}, {"site": "O2", "mean": -1.29, "tensor": [[-1.13, -0.01, 0.16], [-0.09, -1.13, 0.32], [0.22, 0.34, -1.61]]}, {"site": "O3", "mean": -1.31, "tensor": [[-1.44, 0.2, 0.37], [0.16, -1.1, -0.17], [0.3, -0.07, -1.38]]}, {"site": "F", "mean": -0.9, "tensor": [[-0.75, -0.39, -0.13], [-0.37, -1.29, -0.29], [-0.13, -0.31, -0.65]]}], "infrared_active_frequencies_cm-1": [60, 80, 84, 100, 118, 132, 137, 140, 152, 152, 168, 170, 278, 296, 301, 387, 452, 458, 470, 506, 523, 548, 723, 805, 843, 974, 1113, 1145, 1271, 1280], "permittivity_that_each_adds": [0.07, 0.01, 0.11, 0.18, 0.01, 0.15, 0.29, 0.38, 0.03, 0.08, 0.47, 0.01, 0.0, 0.0, 0.01, 0.0, 0.03, 0.0, 0.09, 0.1, 0.03, 0.0, 0.03, 0.06, 0.04, 0.07, 0.0, 0.04, 0.07, 0.0], "other_optical_frequencies_cm-1": [39, 65, 81, 83, 90, 94, 94, 114, 121, 121, 127, 151, 166, 168, 173, 280, 291, 294, 379, 450, 455, 475, 523, 532, 552, 732, 798, 833, 978, 1111, 1157, 1272, 1286], "highest_polar_longitudinal_frequency_cm-1": 1336}, "ground_state": {"method": "r²SCAN", "program": "dft", "energy_above_hull_meV_per_atom": 0, "magnetic_order": "none"}, "notes_on_the_results": {"notes": ["Of the 2.36 that the ions add to the mean permittivity, 0.47 comes from the vibration at 168 cm⁻¹ (kinetic energy 55% K and 35% O), 0.38 from that at 140 cm⁻¹ (58% K, 20% O and 14% P) and 0.29 from that at 137 cm⁻¹ (62% K and 24% O). The lowest vibration that adds 0.1 or more is at 84 cm⁻¹ (50% O, 32% F and 16% K), and adds 0.11. The polar vibrations' mean frequency, weighted by what each adds and taken over inverse squares, is 151 cm⁻¹. That leaves out those under 84 cm⁻¹, which together add only 0.08.", "The lowest optical vibration's kinetic energy is 32% F, 26% K, 23% O and 19% P, and the highest one's 54% O and 46% P.", "The structure's symmetry forbids piezoelectricity."]}, "run_times": {"this_property": ["r²SCAN DFPT Γ-point phonons, permittivity and Born charges with their ground state (22 atoms, 30 k-points, further k-points of its own for the field's response): 49 s on 16 vCPUs (AMD EPYC)."]}}